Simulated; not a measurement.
{"formula": "Ru3Rh3Pt", "space_group": "P6_3/m", "property": "relaxed structure and formation energy", "method": {"name": "r²SCAN", "program": "dft", "known_error": "On alloys and other crystals with few anions or none in our tests, it missed measured formation enthalpies by 0.05 eV per atom and volumes by 1.5% on average. Its competing phases and elements may have used any of our builds. Put on one zero, their energies agreed within 0.13 meV per atom in nine of ten, but about one magnetic run in fifty ended in another state."}, "notes": ["A learned potential took the relaxation's first steps, and DFT finished it. No distortion of lower symmetry was looked for, except any that an order of spins or orbitals brings, so the crystal may be unstable against one.", "The values with spin–orbit coupling rest on a further run, with no atom moved. All the others leave it out.", "The hull is built from a list of measured and predicted phases of these elements, in the same method. Most of those were relaxed by a learned potential and then loosely by DFT, which in a few left the potential's cell as it was.", "In our tests the cohesive energies of 22 transition metals missed by 0.4 eV per atom on average, and a compound carries its elements' errors in proportion.", "The states at the Fermi level are averaged over about 0.1 eV.", "The formation energy is relative to hcp Ru, fcc Rh and fcc Pt.", "Our list of phases has no other structure of this formula, so none was compared."], "values": {"formation_energy_eV_per_atom": 0.029, "energy_above_hull_meV_per_atom": 55, "cohesive_energy_eV_per_atom": 5.81, "band_gap_eV": 0.0, "states_at_fermi_level_per_eV_per_atom": 1.23, "unenhanced_sommerfeld_coefficient_mJ_per_K2_per_mol_of_atoms": 2.9, "density_g_per_cm3": 13.82, "volume_Å3_per_atom": 13.86, "magnetic_order": "none", "formation_energy_with_spin_orbit_eV_per_atom": 0.026, "band_gap_with_spin_orbit_eV": 0.0, "states_at_fermi_level_with_spin_orbit_per_eV_per_atom": 1.19, "dimensions_of_bonding": 3, "is_polar": false, "nearest_neighbours_Å": {"Ru–Pt": 2.66, "Ru–Rh": 2.67}, "neighbours": {"Ru": "3 Pt (2 at 2.66 and 1 at 2.72 Å), 4 Ru at 2.67 Å and 5 Rh (1 at 2.67, 3 at 2.70 and 1 at 2.79 Å) [anticuboctahedron]", "Rh": "5 Ru (1 at 2.67, 3 at 2.70 and 1 at 2.79 Å), 6 Rh (4 at 2.68 and 2 at 2.71 Å) and 1 Pt at 2.74 Å [anticuboctahedron]", "Pt": "9 Ru (6 at 2.66 and 3 at 2.72 Å) and 3 Rh at 2.74 Å [anticuboctahedron]"}, "lowest_mixture_of_other_formulas": [{"formula": "RuRh2Pt", "space_group": "P4/mmm", "share_of_atoms": 0.571, "formation_energy_eV_per_atom": -0.04, "structure_is_from": "our own calculations"}, {"formula": "Ru2Rh", "space_group": "Cmcm", "share_of_atoms": 0.429, "formation_energy_eV_per_atom": -0.008, "structure_is_from": "Alexandria"}], "energy_above_that_mixture_meV_per_atom": 55}, "structure": {"cell": {"a": 7.183, "c": 4.341}, "sites": [["Ru", "6h", 0.4818, 0.0976, 0.25], ["Rh", "6h", 0.0417, 0.8058, 0.25], ["Pt", "2c", "1/3", "2/3", 0.25]], "relaxed_in": "r²SCAN", "before_relaxation": {"source": "a calculated one from the Alexandria database", "space_group": "P6_3/m", "cell": {"a": 7.255, "c": 4.387}, "sites": [["Ru", "6h", 0.4821, 0.0974, 0.25], ["Rh", "6h", 0.0419, 0.8055, 0.25], ["Pt", "2c", "1/3", "2/3", 0.25]]}}, "notes_on_the_results": {"notes": ["No lower state came from starting with parallel or opposed spins."]}, "run_times": {"relaxation_and_ground_state": ["The learned potential PET-MAD, first guess at the structure, which DFT may not use (14 atoms): 10 s on 4 vCPUs (AMD EPYC).", "r²SCAN single point, 13 runs (14 atoms): from 18 s (200 k-points, light settings) to 53 s (200 k-points, spin-polarised, light settings) on 4 vCPUs (Intel Xeon), summing to 7.7 min.", "r²SCAN single point, 5 runs: from 14 s (14 atoms, 588 k-points) to 93 s (28 atoms, 144 k-points, spin-polarised, light settings) on 16 vCPUs, summing to 3.6 min.", "r²SCAN relaxation, 2 runs (14 atoms): 9 s (243 k-points, 5 steps) and 13 s (588 k-points, 4 steps) on 16 vCPUs (Intel Xeon).", "r²SCAN single point with band energies (14 atoms, 324 k-points, bands at 146 k-points): 21 s on 16 vCPUs (Intel Xeon).", "r²SCAN single point with density of states (14 atoms, 112 k-points, 896-point k-mesh for the density of states): 21 s on 16 vCPUs (Intel Xeon).", "r²SCAN+SOC single point with density of states (14 atoms, 112 k-points, 896-point k-mesh for the density of states): 42 s on 16 vCPUs (Intel Xeon).", "Together these used 1.9 vCPU-hours."]}}